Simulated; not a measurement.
{"formula": "UTiO5", "space_group": "C2/c", "property": "electric field gradients and quadrupole couplings", "method": {"name": "r²SCAN", "program": "dft", "known_error": "In our tests on 74 crystals, 83 quadrupole couplings of various elements lay typically 10% from the measured ones, and within 25% four times in five, though small ones can be far off."}, "notes": ["The gradients are for atoms at rest. Vzz is the tensor's principal value of largest size. A coupling is the size of eQVzz/h, for the isotope's tabulated quadrupole moment Q (Stone, IAEA, INDC(NDS)-0833, 2021). A site's number counts its element's sites in the structure's order. The gradients are calculated with harder PAW data than usual, which can change the gradients at elements other than U by about a tenth.", "Spin–orbit coupling is left out, which can move the gradients at and beside U. In our tests it moved some heavy elements' by next to nothing, and Bi's in Bi₂Se₃ by over half.", "The remaining notes are on the crystal's structure and ground state.", "Where empty 5f levels set the gap, that in r²SCAN can be far narrower than a hybrid functional's, and we haven't tested it against measurement.", "With spin–orbit coupling a gap in r²SCAN is usually too narrow, so it needn't be nearer the real one than the gap without."], "structure": {"cell": {"a": 8.607, "b": 6.317, "c": 7.375, "beta": 114.97}, "sites": [["U", "4e", 0, 0.4532, 0.25], ["Ti", "4a", 0, 0, 0], ["O", "4e", 0, 0.077, 0.25], ["O", "8f", 0.013, 0.2992, 0.9667], ["O", "8f", 0.2408, 0.4636, 0.3666]], "relaxed_in": "r²SCAN", "starting_structure": "a guess, made by putting other elements into another crystal's structure, and relaxing or resizing it with learned potentials"}, "values": {"sites": {"U": {"Vzz_1e21_V_per_m2": 51.4, "asymmetry": 0.21, "Vzz_axis": "towards a neighbouring O"}, "Ti": {"Vzz_1e21_V_per_m2": 7.76, "asymmetry": 0.39, "isotope": "49Ti", "quadrupole_coupling_size_MHz": 46.3, "highest_NQR_line_MHz": 9.77}, "O1": {"Vzz_1e21_V_per_m2": -0.66, "asymmetry": 0.6, "isotope": "17O", "quadrupole_coupling_size_MHz": 0.41, "highest_NQR_line_MHz": 0.116}, "O2": {"Vzz_1e21_V_per_m2": -2.52, "asymmetry": 0.21, "isotope": "17O", "quadrupole_coupling_size_MHz": 1.56, "highest_NQR_line_MHz": 0.464}, "O3": {"Vzz_1e21_V_per_m2": 4.1, "asymmetry": 0.03, "isotope": "17O", "quadrupole_coupling_size_MHz": 2.54, "highest_NQR_line_MHz": 0.761}}}, "ground_state": {"method": "r²SCAN", "program": "dft", "energy_above_hull_meV_per_atom": 0, "magnetic_order": "none"}, "run_times": {"this_property": ["r²SCAN single point with electric field gradients (14 atoms, 245 k-points, 800 eV cutoff): 29 s on 16 vCPUs (Intel Xeon)."]}}